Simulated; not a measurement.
{"formula": "Cd3Te2Se", "space_group": "Cc", "property": "piezoelectric response", "method": {"name": "r²SCAN+rVV10, from the Berry phases and stresses of strained cells, the Born charges and the vibrations at Γ, at 0 K, with the response to a field in r²SCAN", "program": "dft", "known_error": "In our tests of r²SCAN on three crystals like wurtzite, d₃₃ was 2 to 20% from the measured one, and a soft crystal's coefficients, or those whose electrons' and atoms' parts largely cancel, can be much further off."}, "notes": ["The coefficients are the independent ones of one domain, in Voigt's notation, with x along a and y in the plane of a and b. e is for a held strain, and d for a free crystal.", "The values leave out spin–orbit coupling.", "The remaining notes are on the crystal's structure and ground state.", "Without spin–orbit coupling, a narrow gap in r²SCAN+rVV10 of a compound of Sb, Te, Hg or Tl can be too wide as well as too narrow.", "With spin–orbit coupling a gap in r²SCAN+rVV10 is usually too narrow, so it needn't be nearer the real one than the gap without."], "caution": "Some of these results are doubtful; see the notes after them.", "structure": {"cell": {"a": 7.808, "b": 13.531, "c": 7.801, "beta": 109.37}, "sites": [["Cd", "4a", 0, 0.0756, 0], ["Cd", "4a", 0.0038, 0.2404, 0.5182], ["Cd", "4a", 0.0236, 0.4164, 0.0196], ["Te", "4a", 0.3831, 0.0846, 0.1373], ["Te", "4a", 0.3844, 0.2533, 0.6368], ["Se", "4a", 0.3839, 0.42, 0.138]], "relaxed_in": "r²SCAN+rVV10", "starting_structure": "a calculated one from the Alexandria database"}, "values": {"largest_longitudinal_e_C_per_m2": 0.15, "largest_longitudinal_d_pC_per_N": 3.7, "largest_shear_d_pC_per_N": 6.5, "size_of_hydrostatic_d_pC_per_N": 0.1, "largest_longitudinal_g_mV_m_per_N": 39.7, "largest_thickness_coupling_k2_percent": 0.3, "largest_shear_thickness_coupling_k2_percent": 0.9, "largest_clamped_film_e31f_C_per_m2": 0.14, "largest_harvesting_figure_GPa": 0.2, "e_C_per_m2": {"e11": 0.1, "e12": -0.1, "e13": -0.01, "e15": 0.07, "e24": 0.08, "e26": -0.1, "e31": 0.08, "e32": 0.07, "e33": -0.15, "e35": 0.0}, "d_pC_per_N": {"d11": 2.6, "d12": -2.6, "d13": -0.1, "d15": 3.4, "d24": 4.2, "d26": -5.0, "d31": 1.9, "d32": 1.8, "d33": -3.7, "d35": 0.1}, "elastic_constants_GPa": {"C11": 69.1, "C12": 37.0, "C13": 32.7, "C22": 68.8, "C23": 33.0, "C33": 73.0, "C44": 12.0, "C55": 11.9, "C66": 16.1, "C15": 5.8, "C25": -5.7, "C35": -0.1, "C46": -5.7}}, "ground_state": {"method": "r²SCAN+rVV10", "program": "dft", "energy_above_hull_meV_per_atom": 7, "magnetic_order": "none"}, "notes_on_the_results": {"notes": ["The longitudinal e is largest in size along (x, y, z) = (−0.47, 0.82, 0.34), at +0.15 C/m². Of that, −0.72 comes from the electrons with the atoms held, and +0.87 from the atoms' shifts.", "A plate's most nearly longitudinal thickness vibration has a coupling k² of up to 0.3%, with the plate's normal along (x, y, z) = (−0.47, 0.82, 0.34). Along it, the static permittivity with the cell held is 10.4, and the stiffness against stretching is 73 GPa. A shear thickness vibration's k² is up to 0.9%, with the normal along b. Its motion is along (x, y, z) = (0.82, 0.00, −0.58), with an e of 0.13 C/m² in size and a stiffness at zero field of 20.1 GPa. The static permittivity along that normal is 10.4.", "In a film that its substrate holds in the plane, the transverse coefficient e₃₁,f, which is the charge on its faces for a stretch in the plane, is up to 0.14 C/m² in size, with the film's normal along (x, y, z) = (−0.46, 0.82, 0.34). With that normal, e₃₁,f is −0.14 C/m² for a stretch along (x, y, z) = (−0.37, −0.53, 0.77), against −0.13 for one across that. Of the −0.14, +0.68 comes from the electrons with the atoms held, and −0.82 from the atoms' shifts. The harvesting figure e₃₁,f²/ε is up to 0.2 GPa, with the normal along (x, y, z) = (−0.46, 0.82, 0.34), where the film's relative permittivity is 10.5.", "In size, the largest longitudinal d is 3.7 pC/N, along (x, y, z) = (−0.46, 0.82, 0.35). The largest voltage coefficient g of a plate with electrodes on its faces, which is d over the free crystal's permittivity, both along its normal, is 39.7 mV m/N, along (x, y, z) = (−0.46, 0.82, 0.35). The largest shear coefficient of any cut is 6.5 pC/N in size, with the field along b, and the shear in a plane that contains the field. The hydrostatic coefficient, which is the polarisation that an equal pressure on all sides gives, is 0.1 pC/N in size.", "The electrons' and the atoms' parts largely cancel, so e and the figures that follow from it are rough."]}, "run_times": {"this_property": ["r²SCAN+rVV10 finite-difference Γ-point phonons with their ground state (12 atoms, 4×4×4 k-mesh): 14 s on one H100 GPU.", "r²SCAN DFPT permittivity and Born charges with their ground state (12 atoms, 4×4×4 k-mesh, 6×6×6 k-mesh for the density and further k-points of its own for the field's response): 8.2 min on 16 vCPUs (Intel Xeon).", "r²SCAN+rVV10 single point with Berry-phase polarisation, 9 runs (12 atoms, 5×5×5 k-mesh): 2.8 to 9.4 min each on 4 vCPUs, summing to 39 min.", "Together these used 4.8 vCPU-hours and 14 s of an H100."]}}